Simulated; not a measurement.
{"film": "amorphous InGaZnO₄ of low density (4.75 g/cm³)", "defect": "one H in an oxygen vacancy", "series": "Single H atoms in oxygen vacancies in amorphous InGaZnO₄ of low density (4.75 g/cm³), from site to site", "method": "Plane-wave PAW DFT in our DFT code, at the one k-point (¼, ¼, ¼) and at the film's own fixed lattice. r²SCAN found the structures, with the middle of a smooth cutoff at 330 eV in the searches and then at 540 eV. HSE06, DD-PBE0 and HISS are single points at those structures, at 510 eV. DD-PBE0 has 1/ε∞ = 0.337 of exact exchange, by the film's calculated ε∞, and HISS is a double range-separated hybrid. An even number of electrons was relaxed without spin, and then tested for a lower magnetic state in r²SCAN, but in the hybrids only at saddles with a narrow gap. \"HSE06, relaxed\" is no single point, but has each structure converged again in HSE06. At each charge DFT relaxed starting structures about the site, and for a full shell that stayed there a learned potential proposed more. The lowest form at the site was taken, which needn't be the lowest in the cell. Where hops were searched, it then settled, step by step, into any lower minimum that it reaches with its electrons kept, either over less than 0.2 eV or, if that minimum is no hop away, by a way no higher than its lowest hop. Values are for the settled form unless they say otherwise. Only forms with the H on metal were searched, and a hydroxyl beside trapped electrons may lie lower. Further electrons count as the defect's if a metal within 4.2 Å of the H has a good share of them, so their trap may be a new bond beside it. Some starts at −1 moved metals or an O by 1 to 3 Å to make room for one, and how fast such a form arises is unknown. The learned potential followed up only the first round of those starts, and only where that gave a new or lower form. A formation energy has the Fermi level at the conduction edge, counts O from ½O₂ and H from ½H₂ at rest, and has Kumagai and Oba's correction for a charge's images. A level (q/q′) is the Fermi level at which those charges tie. Levels are counted from the same method's conduction edge in the perfect cell, with its atoms at rest, so a negative one is in the gap and a positive one in the band. That edge is at Γ, from a 2×2×2 mesh. Electrons that spread over more than a quarter of the atoms are the band's, and give no value. Atoms' shares and charges, lengths and harmonic wavenumbers are r²SCAN's. A free energy adds the ideal gas and three modes for each atom that comes or goes, and no other change in the film's vibrations or edges. To see whether the glass itself had relaxed, each full shell's form was undone, with any missing O put back in the best of up to 25 holes. A form one hop away wasn't, and may include such a gain. It's the end of one of the lowest few hops, and others may end lower. In, Ga and Zn count as bonded to O within 2.65, 2.35 and 2.5 Å, and to H within 2.45, 2.2 and 2.25. A bond to O is broken or made if it passes that by 0.15 Å on both sides. Coordinates are in Å from the O, the vacant site, the H or the middle of two H.", "film's_making": "The film is modelled by 8 cubic, periodic and stoichiometric cells of 168 atoms, with no surface and no hydrogen of their own. A learned potential cooled each from a melt, at 10 K/ps from 1,900 to 700 K, in a swollen box that it then released, which left it less dense, with wider voids. r²SCAN relaxed the cells to zero pressure, though a cube keeps a shear stress of about 1 GPa, and aged them: it put a vacancy (neutral, and +2) or a proton at each O, or a hydride beside each metal atom, relaxed, undid that and relaxed again, and kept any form that was over 0.04 eV lower with no O–O or metal–metal bond. A wider search can still find lower ones. A sputtered or ALD film isn't made so, and its structure may differ.", "known_errors": "At 34 sites r²SCAN's search was repeated with twice the effort and another seed. Of their 60 forms, 49 kept their energy within 0.05 eV. Seven came out lower, by up to 0.4 eV (about 30% of r²SCAN's gap), and four higher, by up to 0.75. Forms in five compositions were relaxed again in cells eight times as large, in r²SCAN at the lower cutoff and with no new search. Some bare vacancies then gave their electrons to the band, and fell by 0.4 to 1.5 eV (30% of r²SCAN's gap or more), so the small cell can hold forms that a film wouldn't. They were all three neutral ones whose filled level lay within 0.3 eV of the conduction edge, three of 13 from there to 0.7, and seven of nine at +1 within 0.6, but none of 13 deeper forms. With electrons kept at the defect, 39 levels moved by 0.05 eV (root mean square; 4% of that gap), and 81 formation energies by 0.06, but 20 others, in which more than five atoms move over 0.5 Å, by 0.18 (15%). At the same structures, 16 r²SCAN levels differed in VASP by 0.04 eV, and 40 formation energies by 0.07 (root mean squares; 3 and 5% of the gap). From each method's conduction edge, 29 levels lay on average 0.57 eV higher in r²SCAN than in the RPA with G₀W₀'s edge, and 0.40 higher in HSE06 (19 and 14% of G₀W₀'s gap). DD-PBE0's and HISS's differed from the RPA's by 2 and 5% of it (root mean squares), though their gaps are 17% wider. Those tests were made before starts that rearrange the film were added at −1. With about twice the starts, that form's energy then stayed within 0.05 eV at 11 of 16 sites, fell at two, by up to 0.7 eV (about half of r²SCAN's gap), and rose at three, by up to 0.5. In cells eight times as large, 20 forms with two electrons trapped beside one H were relaxed again too. Five of the nine whose filled level lay over r²SCAN's conduction edge or within 0.3 eV of it gave them to the band, but none of 11 deeper ones. With their electrons kept, their levels moved by 0.05 eV (root mean square; 3% of r²SCAN's gap). ", "lab_check": "We found no measured thermodynamic level or formation energy of this defect in an amorphous film, so those and their trends with composition are unchecked. In crystalline ZnO, r²SCAN makes H on an O site a shallow donor, as is observed. Five of hydrogen's harmonic wavenumbers in crystalline ZnO and In₂O₃ were 5.3% from measured ones in r²SCAN (root mean square, with the stretches' anharmonicity taken out), which just misses our bar of 5%. This defect's two were 8% low and 5% high. HSE06's gap of amorphous InGaZnO₄ is 21% under measured ones, and DD-PBE0's and HISS's are 8 to 9% over.", "cell": {"atoms": "In24 Ga24 Zn24 O96", "side_Å": 13.91, "film's_density_g/cm³": 4.75}, "site": "cell 2, site 127 (InGa2), an O that was chosen at random, apart from its cell's others", "that_O_in_the_perfect_film": {"its_metals_(and_how_many_O_each_has)": "Ga at 1.86 Å (4 O), Ga at 1.89 Å (4 O), In at 2.23 Å (5 O)", "Bader_charge_e": -1.32, "electron's_potential_energy_over_the_mean_at_O_eV": -0.29, "atoms_within_3.5_Å_xyz": "O 0.00 0.00 0.00; Ga -0.01 1.86 0.09; Ga 1.61 -0.87 -0.45; In -1.26 -1.12 -1.46; O 0.69 -2.08 -1.49; O -1.04 2.13 1.55; O 2.29 0.38 -1.64; O -0.28 2.55 -1.62; O -2.47 -1.89 0.05; Zn -1.75 -1.88 1.79; O 1.74 2.61 0.47; O 2.60 -1.70 0.85; Zn -0.67 0.99 3.04; O -2.04 0.28 -2.76"}, "cell's_gap_eV": {"r²SCAN": 1.58, "HSE06": 2.71, "DD-PBE0": 4.26, "HISS": 3.59, "HSE06, relaxed": 2.72}, "calculated_static_permittivity_in_the_correction": 8.0, "charges": [{"charge": "+1", "starting_structures": "28", "hydrogen_is": "H on metal", "hydrogen": [{"nearest_O_Å": 2.864, "its_metals": "In at 1.80 Å (4 O)", "Bader_charge_e": -0.43}], "from_the_chosen_site_Å": 0.54, "film's_change": {"furthest_move": "O by 1.13 Å", "move_over_0.5_Å": "5 O, 2 Ga, 1 In and 2 Zn", "bonds_broken": "1 In–O, 1 Ga–O and 3 Zn–O", "bonds_made": "2 In–O, 3 Ga–O and 2 Zn–O"}, "atoms_within_3.5_Å_xyz": "H 0.00 0.00 0.00; In -0.65 -1.18 -1.19; Ga 0.31 2.74 0.41; O 1.18 -2.41 -1.01; O -1.82 -2.20 0.30; O 0.42 2.44 -1.48; O -1.49 0.14 -2.62; O 2.61 0.07 -1.57; Ga 2.70 -1.50 -0.61; O -0.43 2.41 1.99; Zn -1.10 -2.21 2.05; Zn -0.19 0.92 3.09; Ga -0.51 1.63 -2.92; Zn 2.54 1.92 -1.17; O 2.21 2.63 0.59", "H's_wavenumbers_cm⁻¹": [1481, 572, 556], "formation_energy_eV": {"r²SCAN": 3.51, "HSE06": 3.6, "DD-PBE0": 4.27, "HISS": 4.19, "HSE06, relaxed": 3.64}, "of_which_the_images'_correction_in_r²SCAN_eV": 0.15, "to_add_for_a_free_energy_eV": {"note": "Those two gases can't be in equilibrium together. In H₂, water sets a far lower potential for O, which wasn't calculated."}}, {"charge": "0", "starting_structures": "9, of which 8 gave electrons to the conduction band", "hydrogen_is": "H on metal", "hydrogen": [{"nearest_O_Å": 2.305, "its_metals": "Ga at 1.61 Å (3 O), Ga at 1.91 Å (4 O)", "Bader_charge_e": -0.46}], "trapped_electrons": {"of_the_highest_filled_level": "In with 3 O has 37% (and gains 0.53 e), Ga with 4 O has 8% (and gains 0.16 e)", "closest_of_those_metals": "In–Ga at 2.96 Å, against 3.23 in the perfect film"}, "from_the_chosen_site_Å": 1.1, "film's_change": {"furthest_move": "O by 2.09 Å", "move_over_0.5_Å": "2 O, 1 Zn and 1 In", "bonds_broken": "1 In–O and 1 Ga–O", "bonds_made": "1 In–O, 2 Ga–O and 1 Zn–O"}, "trapped_electrons'_Kohn–Sham_level_eV": {"r²SCAN": -0.74, "HSE06": -1.32, "DD-PBE0": -2.64, "HISS": -1.84, "HSE06, relaxed": -1.26}, "formation_energy_eV": {"r²SCAN": 5.74, "HSE06": 5.89, "DD-PBE0": 6.13, "HISS": 6.58, "HSE06, relaxed": 5.86}}, {"charge": "−1", "starting_structures": "62, of which 25 gave electrons to the conduction band, 3 trapped their charge elsewhere in the film and 2 went to another place or bonding", "hydrogen_is": "H on metal", "hydrogen": [{"nearest_O_Å": 2.633, "its_metals": "Ga at 1.59 Å (3 O)", "Bader_charge_e": -0.47}], "trapped_electrons": {"of_the_highest_filled_level": "Ga with 2 O has 24% (and gains 0.89 e), In with 4 O has 11% (and gains 0.34 e)", "closest_of_those_metals": "Ga–In at 2.66 Å, against 3.59 in the perfect film"}, "from_the_chosen_site_Å": 1.24, "film's_change": {"furthest_move": "Ga by 1.07 Å", "move_over_0.5_Å": "1 Ga and 1 Zn", "bonds_broken": "1 Ga–O"}, "atoms_within_3.5_Å_xyz": "H 0.00 0.00 0.00; Ga 0.74 -0.92 -1.07; Zn 1.35 -0.69 1.74; Ga -1.82 1.23 -1.06; O 0.52 1.01 2.38; O 1.84 -1.97 -0.03; O 1.28 0.25 -2.41; Zn -1.47 0.86 2.17; O -1.99 1.86 0.61; O -0.45 -2.01 -1.96; Zn 1.85 1.96 1.17; O 0.86 2.81 -0.22; Zn 1.26 2.07 -1.87; O 2.85 0.35 1.12; O 0.33 -2.18 2.34; O -2.25 -0.91 2.39; In -2.37 -1.05 -2.31", "H's_wavenumbers_cm⁻¹": [1796, 696, 617], "trapped_electrons'_Kohn–Sham_level_eV": {"r²SCAN": -0.82, "HSE06": -1.53, "DD-PBE0": -2.86, "HISS": -2.09, "HSE06, relaxed": -1.53}, "formation_energy_eV": {"r²SCAN": 4.49, "HSE06": 4.14, "DD-PBE0": 3.66, "HISS": 4.18, "HSE06, relaxed": 4.1}, "of_which_the_images'_correction_in_r²SCAN_eV": 0.13, "to_add_for_a_free_energy_eV": {"for its H, against 0.05 bar of H₂": {"100 °C": 0.31}, "note": "Those two gases can't be in equilibrium together. In H₂, water sets a far lower potential for O, which wasn't calculated."}}], "level_(+1/−1)_from_the_conduction_edge_eV": {"r²SCAN": 0.49, "HSE06": 0.27, "DD-PBE0": -0.31, "HISS": 0.0, "HSE06, relaxed": 0.23}, "stable_charge_at_the_conduction_edge,_before_any_hop": {"r²SCAN": "+1", "HSE06": "+1", "DD-PBE0": "−1", "HISS": "−1", "HSE06, relaxed": "+1"}, "those_methods_agree_on_it": false, "formation_energy_of_this_site's_vacancy_with_no_H,_before_any_settling_elsewhere,_by_charge_eV": {"+2": {"r²SCAN": 4.13, "HSE06": 4.32, "DD-PBE0": 5.57, "HISS": 5.13, "HSE06, relaxed": 4.37}, "0": {"r²SCAN": 4.0, "HSE06": 3.83, "DD-PBE0": 3.96, "HISS": 4.23, "HSE06, relaxed": 3.83}}, "energy_of_filling_it_from_H₂,_for_each_H,_with_electrons_at_the_conduction_edge_eV": {"from charge 0 to +1": {"r²SCAN": -0.49, "HSE06": -0.23, "DD-PBE0": 0.31, "HISS": -0.04, "HSE06, relaxed": -0.19}, "from charge +2 to +1": {"r²SCAN": -0.62, "HSE06": -0.72, "DD-PBE0": -1.3, "HISS": -0.94, "HSE06, relaxed": -0.74}}, "notes": ["At charge +1, the film doesn't go back once the defect is undone, but in r²SCAN stays 0.24 eV over where it began."], "note_on_the_runs": "A run of rough relaxations has up to four, with the time of all and the steps of the longest.", "run_times": ["rough r²SCAN relaxations of a search, in our DFT code, 25 runs (168 atoms): 92 to 831 s each on 8 vCPUs (AMD EPYC, Intel Xeon).", "relaxations with a learned potential, and not DFT, 2 runs (168 atoms): 4 to 5 s each on one shared H100.", "rough r²SCAN relaxations of a search, in our DFT code, 24 runs (168 atoms): 126 to 2,399 s each on 4 vCPUs (AMD EPYC, Intel Xeon).", "r²SCAN relaxation and single point, in our DFT code, 4 runs (168 atoms): 223 to 607 s each on 8 vCPUs (AMD EPYC).", "single points in HSE06, DD-PBE0, HISS, with the search for lower states, in our DFT code, 2 runs (168 atoms): 40 to 59 s each on one H200.", "HSE06 relaxation and single point, in our DFT code, 2 runs (168 atoms): 22 to 26 s each on one H200.", "r²SCAN force constants by finite differences, in our DFT code, 3 runs (168 atoms): 177 to 326 s each on 8 vCPUs (AMD EPYC).", "single points in HSE06, DD-PBE0, HISS, with the search for lower states, in our DFT code, 2 runs (168 atoms): 60 to 165 s each on one H100.", "HSE06 relaxation and single point, in our DFT code, 2 runs (168 atoms): 25 to 73 s each on one H100.", "the molecule O₂ in each method, in our DFT code (2 atoms): 75 s on one H200.", "the molecule H₂ in each method, in our DFT code (2 atoms): 55 s on one H200.", "rough r²SCAN relaxations of a search, in our DFT code (168 atoms): 14 s on one H200.", "r²SCAN relaxation and single point, in our DFT code (168 atoms): 16 s on one H200.", "single points in r²SCAN, HSE06, DD-PBE0, HISS, with the search for lower states, in our DFT code (168 atoms): 138 s on one H200.", "single points in HSE06, with the search for lower states, in our DFT code (168 atoms): 42 s on one H200."]}